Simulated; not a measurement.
{"formula": "Rb2LiVCl6", "space_group": "C2/m", "property": "orbital make-up of the electronic states", "method": {"name": "r²SCAN+U (U = 1 eV on V), with Löwdin's projections of the states", "program": "our DFT code", "known_error": "In our tests on eleven compounds of Cr to Ni, VASP's U, which acts on other orbitals than our DFT code's, gave the d states 1 to 9 points more of the valence edge, in one made the lowest empty state another band's, and moved the d states' centre up by up to 0.4 eV and the anion's p down by up to 0.6 in the five where those were compared, while another choice of orbitals often changes a share by 10 to 60% of itself."}, "notes": ["Our DFT code projects the states on free atoms' orbitals, made orthogonal by Löwdin's method, and our own script averages over energy, so counts and shares are approximate.", "A shell's centre is the mean energy of the middle 80% of its filled states, over all its element's atoms, and its marks are the means around their 10% and 90% points. Its count includes its share of the bonds, so a formally empty shell has one too.", "Energies are from the valence-band top, and states are counted down to −17 eV. A shell may have gaps between its marks, so its centre is a mean and needn't be a level. Weight in a distant band can pull a mark far out, and the centre too.", "The U lowers the filled states of the shell that it acts on and raises the empty ones, so these figures depend on its size.", "The shares of the highest filled and the lowest empty state are means over any states that are degenerate with them. Those within 0.3 eV can differ, since a flatter band nearby can outweigh that state.", "The rest of the states lies in shells that aren't named, such as most elements' outer s, or in no orbital, as between the atoms. Most metals' empty p shells aren't projected on, so their neighbours' counts and shares take in part of that weight.", "These states are calculated without spin–orbit coupling, which would split Rb 4p.", "The remaining notes are on the crystal's structure and ground state.", "In our tests on five chlorides and bromides, the gap in r²SCAN with a U was up to 1.5 eV too narrow.", "r²SCAN+U can choose the wrong magnetic order, or give one to a crystal that really has none.", "With a U, an order of the d orbitals can distort a crystal far more than it really does."], "caution": "The crystal's structure or ground state is in some doubt; see the notes after the results.", "structure": {"cell": {"a": 12.209, "b": 7.045, "c": 12.38, "beta": 109.17}, "sites": [["Rb", "4i", 0.1258, 0, 0.3775], ["Rb", "4i", 0.2916, 0, 0.8728], ["Li", "4i", 0.4132, 0, 0.2381], ["V", "2a", 0, 0, 0], ["V", "2d", 0, 0.5, 0.5], ["Cl", "4i", 0.1986, 0, 0.1208], ["Cl", "4i", 0.382, 0, 0.6219], ["Cl", "8j", 0.042, 0.2407, 0.8826], ["Cl", "8j", 0.1189, 0.2621, 0.6203]], "relaxed_in": "r²SCAN+U (U = 1 eV on V)", "starting_structure": "a calculated one from the Materials Cloud three-dimensional crystals database, as copied in the data set Massive Atomic Diversity"}, "values": {"filled_shells": {"Rb 4p": {"electrons_per_atom": 6.0, "centre_eV": -9.44, "lower_mark_eV": -9.5, "upper_mark_eV": -9.3}, "V 3d": {"electrons_per_atom": 3.4, "centre_eV": -1.94, "lower_mark_eV": -4.7, "upper_mark_eV": -0.1}, "Cl 3p": {"electrons_per_atom": 5.6, "centre_eV": -2.26, "lower_mark_eV": -3.6, "upper_mark_eV": -1.1}}, "shares_within_0.3_eV_of_the_valence_band_top_percent": {"V 3d": 66, "Cl 3p": 32, "the rest": 2}, "shares_within_0.3_eV_of_the_conduction_band_bottom_percent": {"V 3d": 86, "Cl 3p": 13, "the rest": 2}, "shares_of_the_highest_filled_state_percent": {"V 3d": 63, "Cl 3p": 36, "the rest": 1}, "shares_of_the_lowest_empty_state_percent": {"V 3d": 86, "Cl 3p": 12, "the rest": 2}, "other_spins_edge_below_the_valence_band_top_eV": 0.81, "other_spins_edge_above_the_conduction_band_bottom_eV": 1.2, "top_and_bottom_have_opposite_spins": false}, "ground_state": {"method": "r²SCAN+U", "program": "our DFT code", "energy_above_hull_meV_per_atom": 0, "magnetic_order": "ferromagnetic", "kind_of_order_is_decided_in_this_method": false}, "notes_on_the_results": {"notes": ["The highest energy at which Rb 4p holds most of the states is −9.33 eV, and the next band begins 4.65 eV above that.", "The remaining notes are on the crystal's structure and ground state.", "The crystal's structure is within 0.1 Å of space group R-3m.", "The crystal's relaxation began in space group R-3m with 20 atoms in the primitive cell, and didn't keep that symmetry.", "The magnetic order is undecided, since the lowest states are too close to rank with confidence. The spins lie 7.0 Å or more apart and hardly couple, so they would be paramagnetic at all but the lowest temperatures.", "The gap depends on the order: in r²SCAN+U and on the same k-points, another state, with opposed spins and no net moment, has a gap that is 0.10 eV wider.", "The electrons with a U may settle in several states, and this is the lowest that a search found in this cell."]}, "run_times": {"this_property": ["Our DFT code, r²SCAN+U single point with density of states (20 atoms, 75 k-points, 500-point k-mesh for the density of states, spin-polarised): 1.9 min on 16 vCPUs (AMD EPYC)."]}}